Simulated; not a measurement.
{"formula": "Ca2PdAg3", "space_group": "Cm", "property": "relaxed structure and formation energy", "method": {"name": "r²SCAN", "program": "dft", "known_error": "On alloys and other crystals with few anions or none in our tests, it missed measured formation enthalpies by 0.05 eV per atom and volumes by 1.5% on average. Its competing phases and elements may have used any of our builds. Put on one zero, their energies agreed within 0.13 meV per atom in nine of ten, but about one magnetic run in fifty ended in another state."}, "notes": ["A learned potential took the relaxation's first steps, and DFT finished it. No distortion of lower symmetry was looked for, except any that an order of spins or orbitals brings, so the crystal may be unstable against one.", "The hull is built from a list of measured and predicted phases of these elements, in the same method. Most of those were relaxed by a learned potential and then loosely by DFT, which in a few left the potential's cell as it was.", "In our tests the cohesive energies of 22 transition metals missed by 0.4 eV per atom on average, and a compound carries its elements' errors in proportion.", "The states at the Fermi level are averaged over about 0.1 eV.", "A label such as Ca1 counts that element's sites, in the structure's order.", "The formation energy is relative to fcc Ca, fcc Pd (ferromagnetic in r²SCAN, unlike the real metal; the moments lower that metal by about 10 meV per Pd atom) and fcc Ag.", "Our list of phases has no other structure of this formula, so none was compared."], "values": {"formation_energy_eV_per_atom": -0.369, "energy_above_hull_meV_per_atom": 33, "cohesive_energy_eV_per_atom": 3.18, "band_gap_eV": 0.0, "states_at_fermi_level_per_eV_per_atom": 0.34, "unenhanced_sommerfeld_coefficient_mJ_per_K2_per_mol_of_atoms": 0.79, "density_g_per_cm3": 6.36, "volume_Å3_per_atom": 22.21, "magnetic_order": "none", "dimensions_of_bonding": 3, "is_polar": true, "nearest_neighbours_Å": {"Pd–Ag": 2.67, "Ag–Ag": 2.72, "Ca–Pd": 3.07, "Ca–Ag": 3.1}, "neighbours": {"Ca1": "9 Ag at 3.10 to 3.39 Å, 2 Pd at 3.18 Å and 2 Ca at 3.61 and 3.81 Å [1 more Pd at 3.77 Å]", "Ca2": "3 Pd (1 at 3.07 and 2 at 3.14 Å), 9 Ag at 3.17 to 3.66 Å and 2 Ca at 3.61 and 3.81 Å", "Pd": "4 Ag (1 at 2.67, 2 at 2.71 and 1 at 2.82 Å) and 5 Ca (1 at 3.07, 2 at 3.14 and 2 at 3.18 Å)", "Ag1": "3 Ag (2 at 2.72 and 1 at 2.78 Å), 1 Pd at 2.82 Å and 6 Ca at 3.17 to 3.45 Å", "Ag2": "1 Pd at 2.67 Å, 3 Ag (2 at 2.72 and 1 at 2.83 Å) and 5 Ca (1 at 3.10, 2 at 3.13 and 2 at 3.27 Å)", "Ag3": "2 Pd at 2.71 Å, 2 Ag at 2.78 and 2.83 Å and 6 Ca at 3.26 to 3.35 Å"}, "lowest_mixture_of_other_formulas": [{"formula": "Ca2Pd2Ag", "space_group": "Immm", "share_of_atoms": 0.417, "formation_energy_eV_per_atom": -0.609, "structure_is_from": "the Materials Project"}, {"formula": "CaAg2", "space_group": "Imma", "share_of_atoms": 0.333, "formation_energy_eV_per_atom": -0.28, "structure_is_from": "the Materials Project"}, {"formula": "Ca2Ag7", "space_group": "Cmcm", "share_of_atoms": 0.25, "formation_energy_eV_per_atom": -0.218, "structure_is_from": "the Materials Project"}], "energy_above_that_mixture_meV_per_atom": 33}, "structure": {"cell": {"a": 10.528, "b": 4.498, "c": 7.212, "beta": 128.72}, "sites": [["Ca", "2a", 0, 0, 0], ["Ca", "2a", 0.1051, 0, 0.61], ["Pd", "2a", 0.401, 0, 0.6193], ["Ag", "2a", 0.3945, 0, 0.2218], ["Ag", "2a", 0.7112, 0, 0.0122], ["Ag", "2a", 0.7199, 0, 0.4128]], "relaxed_in": "r²SCAN", "before_relaxation": {"source": "a calculated one from the Alexandria database", "space_group": "Cm", "cell": {"a": 10.616, "b": 4.554, "c": 7.262, "beta": 128.71}, "sites": [["Ca", "2a", 0, 0, 0], ["Ca", "2a", 0.1017, 0, 0.6075], ["Pd", "2a", 0.3979, 0, 0.6197], ["Ag", "2a", 0.3922, 0, 0.2195], ["Ag", "2a", 0.7097, 0, 0.0077], ["Ag", "2a", 0.7184, 0, 0.413]]}}, "notes_on_the_results": {"notes": ["No lower state came from starting with parallel spins."]}, "run_times": {"relaxation_and_ground_state": ["The learned potential PET-MAD, first guess at the structure, which DFT may not use (6 atoms): 11 s on 4 vCPUs (AMD EPYC).", "r²SCAN single point, 5 runs (6 atoms): from 14 s (75 k-points, spin-polarised) to 31 s (672 k-points) on 4 vCPUs (AMD EPYC), summing to 1.7 min.", "r²SCAN relaxation, 2 runs (6 atoms): 13 s (288 k-points, 4 steps) and 24 s (672 k-points, 6 steps) on 16 vCPUs (AMD EPYC).", "r²SCAN single point with band energies (6 atoms, 360 k-points, bands at 477 k-points): 23 s on 16 vCPUs (AMD EPYC).", "Together these used 24 vCPU-minutes."]}}